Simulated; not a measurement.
{"material": "amorphous SiO₂/largely crystalline HfO₂ with an oxide layer of 50% Eu and 50% Nb", "family": "dipole layers between amorphous silica and largely crystalline hafnia", "design": {"dopant": "Eu", "codopant": "Nb", "share": 50}, "added_cations_1e14_per_cm2": {"Eu": 3.63, "Nb": 3.63}, "method": "Learned potentials made this structure. NEP89 quenched the two films, and PET-MAD relaxed them, and then, with every mass set to 25 u, melted the middle of the stack at 5000 K, held it at 3200 K for 4.5 ps, cooled it to 1400 K in 9 ps and then to 100 K, and relaxed it. r²SCAN in VASP at 420 eV (PAW, Γ point, dipole correction) then relaxed it for up to 12 steps, towards 0.12 eV/Å. Atoms tagged 0 stayed where the potentials put them, and those tagged 2 moved as one body. A threshold shift is the vacuum step of a blank, which is the same stack with a layer of HfO₂, less this stack's. The learned potential is poor for open 4f shells, so it melted Y in place of Eu, and only the DFT relaxation tells the two apart. There Eu is trivalent, with its 4f electrons held in the core, so their levels are left out of the gap. Our DFT code has no PAW file of Eu, Gd or Yb with 4f in the core, so VASP calculated these cells. The undoped ones are our DFT code's.", "check_against_measurements": "This method missed its check: for six elements, differences between mean shifts were 0.32 V off, where 0.25 was allowed and predicting no change gives 0.44. That supports a large change's direction, and not its size. The other quantities are unchecked. No measured shift was compared for Eu. No measured shift was compared for Nb.", "limits": "There is no silicon channel, gate metal or fixed charge, and the layer was put at the interface by hand. The potentials have no explicit long-range electrostatics. PET-MAD's energies favour large dipoles more than r²SCAN's do, so it probably exaggerates differences between layers. The slab's free faces can set its gap. The melt's height is fixed by an assumed volume for each oxide, which the added thickness mostly repeats.", "note": "This is one small glass. Its step scatters from glass to glass by 0.6 to 1.2 V, depending on the layer, so only the mean of many is a prediction. A state's shares are of its weight inside VASP's PAW spheres, and another division would give other shares.", "zero_of_the_shifts": "The blank only adds HfO₂ to HfO₂, which should shift nothing, yet its vacuum step lies 0.26 ± 0.05 V from that of the stack with no layer, for an unknown cause. So the zero of these shifts is unsure by about that much, and those from the blank were mostly more negative than the measured ones. This layer's mean shift is negative from the blank and positive from the stack with no layer, so the calculation doesn't show which way it moves a threshold.", "threshold_shift_of_all_cells_V": {"mean": -0.213, "standard_error": 0.067, "cells": 127, "mean_from_the_stack_with_no_layer": 0.052}, "r2SCAN": {"vacuum_step_hafnia_less_silica_eV": -1.552, "slab_gap_eV": 3.679, "highest_filled_state_shares": {"O": 0.95, "Si": 0.0, "Hf": 0.01, "Eu": 0.04, "Nb": 0.0}, "lowest_empty_state_shares": {"O": 0.17, "Si": 0.01, "Hf": 0.03, "Eu": 0.02, "Nb": 0.77}, "threshold_shift_V": -0.087, "largest_force_left_eV_per_angstrom": 0.437, "dopants": {"Eu": {"effective_coordination_number": 5.26, "oxygen_bond_angstrom": 2.317, "share_of_its_oxygens_on_Si": 0.37, "share_of_its_oxygens_on_Hf": 0.58}, "Nb": {"effective_coordination_number": 4.93, "oxygen_bond_angstrom": 1.951, "share_of_its_oxygens_on_Si": 0.41, "share_of_its_oxygens_on_Hf": 0.5}}, "Si_O_Si_bridges": 41, "oxygens_on_one_Si": 14, "O_O_bonds": 0}, "HSE06_on_that_structure": {"slab_gap_eV": 4.799}, "structure_from_the_learned_potentials": {"cell_angstrom": [10.5, 10.5, 29.0], "elements": "O O Si O Si O Si O O O O Si O Si O O Si O O O O O O Si O O O O Si O O O Si Si Si O O Si O O Si O Si O O Si Si O O Si O Si Si O Si Si O O O O O O O O O O O Si O O Si Si O O Hf Hf O O O Hf Hf O O O O Hf Hf O Hf O Hf Hf O O O O O O O Hf Hf O O O O O O O O O Hf Hf O O O Hf Hf O O Hf O Hf O O O O Hf O Hf Hf O Hf Hf O O O O O Hf O Hf O O O O O O O O Eu O Eu Nb Eu Nb Nb O O O O O Eu O O O O Nb O", "tags": "000011001110110101010000001100001000010110110011101011110100011001001010111221221112122122212111212211112111122112121222212221112221122212121221111111111111111111111111", "positions_angstrom": [[2.664, 7.051, 7.307], [5.564, 3.476, 7.778], [6.219, 0.589, 6.808], [2.446, 10.055, 8.718], [4.748, 2.227, 11.26], [5.676, 8.845, 10.969], [6.163, 3.412, 6.278], [1.375, 8.033, 5.274], [9.516, 9.542, 12.153], [6.587, 6.596, 9.84], [0.196, 7.194, 12.222], [8.824, 4.387, 7.096], [4.785, 6.847, 12.054], [3.573, 0.284, 12.967], [7.292, 1.156, 7.92], [0.969, 5.722, 10.244], [5.41, 6.345, 5.784], [3.997, 7.134, 9.648], [6.736, 7.254, 5.475], [0.077, 0.008, 9.848], [0.376, 8.959, 7.525], [8.032, 5.595, 7.776], [9.531, 3.603, 8.336], [0.558, 3.048, 8.358], [3.46, 4.846, 8.356], [6.916, 9.828, 6.074], [3.507, 1.194, 11.623], [7.849, 2.721, 10.171], [0.179, 8.973, 5.927], [4.008, 6.889, 5.09], [3.392, 2.081, 8.378], [5.607, 4.732, 5.46], [0.886, 4.246, 10.991], [7.649, 8.38, 6.266], [3.836, 6.4, 8.234], [9.908, 4.815, 5.955], [5.872, 1.86, 5.811], [9.439, 0.163, 11.001], [5.21, 6.528, 7.383], [1.048, 8.173, 9.93], [8.712, 2.979, 11.542], [7.77, 8.082, 7.876], [5.331, 7.311, 10.571], [9.14, 6.998, 9.869], [9.162, 8.438, 5.628], [3.307, 0.58, 7.756], [7.883, 6.804, 8.863], [9.522, 1.585, 11.782], [9.824, 4.136, 11.416], [0.934, 4.253, 5.85], [1.957, 4.393, 12.16], [4.21, 3.451, 8.642], [7.195, 1.335, 9.587], [4.929, 8.148, 14.83], [0.959, 9.464, 8.969], [8.375, 10.142, 16.474], [0.987, 2.714, 5.228], [4.407, 3.472, 10.261], [1.383, 4.032, 7.379], [1.86, 5.415, 5.216], [4.829, 0.07, 7.504], [1.142, 3.091, 9.854], [8.032, 0.091, 10.202], [2.594, 0.757, 6.301], [7.766, 3.491, 6.296], [9.081, 10.078, 15.011], [0.278, 0.039, 5.42], [2.464, 6.873, 5.687], [7.334, 5.771, 19.636], [0.528, 1.597, 7.61], [0.08, 7.052, 10.604], [1.073, 1.298, 6.08], [2.451, 5.045, 18.223], [4.975, 5.159, 18.128], [9.101, 4.919, 19.756], [2.618, 8.604, 23.489], [1.148, 8.607, 22.096], [7.519, 0.898, 17.15], [9.118, 8.615, 21.888], [2.62, 1.602, 23.489], [9.277, 8.822, 19.65], [7.785, 0.115, 19.752], [8.005, 3.242, 19.028], [1.472, 10.355, 23.91], [4.95, 8.469, 18.275], [2.619, 5.1, 23.487], [0.036, 3.353, 22.374], [4.816, 3.391, 15.648], [7.873, 5.106, 23.473], [3.917, 6.853, 23.859], [5.282, 6.854, 22.383], [1.256, 3.322, 18.276], [3.916, 10.353, 23.864], [5.067, 1.337, 18.041], [0.67, 8.55, 18.721], [5.072, 10.311, 20.214], [9.119, 1.604, 21.891], [3.251, 9.137, 12.95], [1.151, 5.103, 22.09], [5.28, 10.354, 22.386], [3.78, 4.947, 19.797], [7.417, 8.285, 19.01], [8.919, 7.292, 14.844], [2.001, 3.412, 16.357], [3.865, 8.608, 21.903], [4.997, 6.801, 20.274], [10.385, 5.034, 18.187], [2.514, 3.276, 19.932], [2.315, 7.218, 16.855], [6.394, 8.606, 22.09], [5.283, 3.353, 22.383], [6.903, 7.355, 15.212], [10.304, 3.323, 20.279], [6.396, 1.602, 22.097], [7.404, 3.158, 15.446], [0.038, 6.855, 22.372], [1.118, 10.453, 18.152], [9.169, 6.858, 23.841], [6.726, 10.352, 23.908], [7.871, 8.606, 23.475], [9.122, 5.106, 21.888], [3.793, 1.588, 19.735], [1.472, 3.354, 23.91], [9.168, 10.357, 23.852], [3.868, 1.601, 21.903], [2.561, 10.222, 19.668], [9.081, 1.651, 19.696], [10.009, 6.836, 20.106], [7.874, 1.603, 23.479], [0.034, 10.357, 22.376], [3.916, 3.35, 23.859], [3.665, 8.568, 19.857], [6.317, 10.115, 18.458], [6.396, 5.106, 22.089], [6.727, 3.358, 23.904], [1.475, 6.852, 23.904], [5.012, 3.286, 20.223], [9.167, 3.356, 23.844], [1.172, 6.661, 18.443], [3.868, 5.1, 21.903], [2.774, 8.397, 15.268], [1.15, 1.606, 22.094], [6.728, 6.856, 23.903], [10.349, 10.475, 20.226], [6.882, 6.311, 16.919], [5.232, 0.101, 13.214], [2.864, 0.883, 14.238], [2.453, 1.617, 18.137], [2.816, 6.471, 14.45], [3.367, 5.129, 16.151], [10.421, 1.71, 18.16], [6.474, 3.046, 17.379], [6.374, 3.734, 14.059], [2.497, 6.45, 12.365], [5.43, 8.762, 12.904], [9.741, 8.624, 13.829], [7.769, 3.452, 12.766], [5.216, 2.882, 12.68], [2.31, 9.981, 16.595], [7.111, 9.076, 16.489], [0.943, 8.645, 14.457], [3.349, 1.685, 16.101], [7.158, 8.423, 13.415], [5.729, 1.318, 10.29], [2.508, 6.879, 19.92], [6.275, 5.566, 14.298], [6.219, 6.762, 18.6], [9.476, 9.76, 17.63]]}, "structure_after_r2SCAN": {"cell_angstrom": [10.5, 10.5, 29.0], "elements": "O O Si O Si O Si O O O O Si O Si O O Si O O O O O O Si O O O O Si O O O Si Si Si O O Si O O Si O Si O O Si Si O O Si O Si Si O Si Si O O O O O O O O O O O Si O O Si Si O O Hf Hf O O O Hf Hf O O O O Hf Hf O Hf O Hf Hf O O O O O O O Hf Hf O O O O O O O O O Hf Hf O O O Hf Hf O O Hf O Hf O O O O Hf O Hf Hf O Hf Hf O O O O O Hf O Hf O O O O O O O O Eu O Eu Nb Eu Nb Nb O O O O O Eu O O O O Nb O", "tags": "000011001110110101010000001100001000010110110011101011110100011001001010111221221112122122212111212211112111122112121222212221112221122212121221111111111111111111111111", "positions_angstrom": [[2.664, 7.051, 7.307], [5.564, 3.476, 7.778], [6.219, 0.589, 6.808], [2.446, 10.055, 8.718], [4.786, 2.104, 11.202], [5.714, 8.876, 10.932], [6.163, 3.412, 6.278], [1.375, 8.033, 5.274], [9.631, 9.322, 12.068], [6.664, 6.609, 9.826], [0.316, 6.976, 12.024], [8.824, 4.387, 7.096], [5.024, 6.789, 12.036], [3.322, 0.042, 12.755], [7.292, 1.156, 7.92], [1.026, 5.544, 10.065], [5.41, 6.345, 5.784], [4.043, 7.077, 9.688], [6.736, 7.254, 5.475], [0.12, -0.108, 9.842], [0.376, 8.959, 7.525], [8.032, 5.595, 7.776], [9.531, 3.603, 8.336], [0.558, 3.048, 8.358], [3.46, 4.846, 8.356], [6.916, 9.828, 6.074], [3.561, 1.03, 11.481], [7.968, 2.596, 10.172], [0.179, 8.973, 5.927], [4.008, 6.889, 5.09], [3.392, 2.081, 8.378], [5.607, 4.732, 5.46], [0.964, 4.121, 10.932], [7.649, 8.38, 6.266], [3.836, 6.4, 8.234], [9.908, 4.815, 5.955], [5.872, 1.86, 5.811], [9.496, 0.008, 10.996], [5.21, 6.528, 7.383], [1.168, 8.045, 9.82], [8.853, 2.823, 11.525], [7.77, 8.082, 7.876], [5.425, 7.328, 10.547], [9.233, 6.937, 9.763], [9.162, 8.438, 5.628], [3.307, 0.58, 7.756], [7.926, 6.802, 8.831], [9.639, 1.421, 11.776], [9.922, 4.019, 11.406], [0.934, 4.253, 5.85], [2.093, 4.274, 12.023], [4.21, 3.451, 8.642], [7.264, 1.246, 9.577], [5.045, 7.828, 14.705], [1.006, 9.396, 8.948], [8.948, 9.54, 16.377], [0.987, 2.714, 5.228], [4.445, 3.408, 10.26], [1.383, 4.032, 7.379], [1.86, 5.415, 5.216], [4.829, 0.07, 7.504], [1.169, 2.947, 9.826], [8.076, -0.015, 10.207], [2.594, 0.757, 6.301], [7.766, 3.491, 6.296], [9.589, 9.605, 14.907], [0.278, 0.039, 5.42], [2.464, 6.873, 5.687], [8.009, 4.844, 19.106], [0.528, 1.597, 7.61], [0.194, 6.9, 10.41], [1.073, 1.298, 6.08], [3.033, 4.206, 18.028], [5.577, 4.368, 17.819], [9.722, 4.008, 19.53], [3.282, 7.715, 23.201], [1.812, 7.718, 21.808], [8.283, 0.275, 17.258], [9.783, 7.726, 21.6], [3.284, 0.713, 23.2], [9.873, 7.955, 19.418], [8.423, -0.819, 19.653], [8.583, 2.367, 19.003], [2.137, 9.466, 23.622], [5.539, 7.676, 18.011], [3.283, 4.211, 23.198], [0.7, 2.464, 22.085], [5.15, 2.597, 15.439], [8.537, 4.216, 23.185], [4.581, 5.964, 23.571], [5.946, 5.965, 22.095], [1.847, 2.475, 18.078], [4.58, 9.464, 23.576], [5.688, 0.447, 17.892], [1.238, 7.687, 18.456], [5.68, 9.411, 19.994], [9.783, 0.715, 21.603], [3.263, 8.896, 12.552], [1.815, 4.214, 21.802], [5.944, 9.465, 22.098], [4.418, 4.101, 19.523], [8.027, 7.455, 18.792], [8.95, 6.832, 14.278], [2.387, 2.648, 16.135], [4.529, 7.719, 21.615], [5.651, 5.946, 20.004], [10.979, 4.168, 17.982], [3.181, 2.424, 19.696], [2.835, 6.411, 16.735], [7.059, 7.716, 21.802], [5.947, 2.464, 22.095], [7.04, 7.016, 14.932], [10.969, 2.411, 19.993], [7.061, 0.713, 21.808], [7.728, 2.832, 15.452], [0.702, 5.965, 22.084], [1.66, 9.641, 17.995], [9.834, 5.968, 23.553], [7.39, 9.463, 23.62], [8.536, 7.716, 23.187], [9.787, 4.217, 21.6], [4.376, 0.713, 19.456], [2.136, 2.465, 23.622], [9.832, 9.468, 23.563], [4.533, 0.712, 21.614], [3.198, 9.353, 19.386], [9.652, 0.746, 19.396], [10.658, 5.948, 19.89], [8.538, 0.714, 23.191], [0.698, 9.468, 22.088], [4.581, 2.461, 23.571], [4.296, 7.706, 19.603], [6.933, 9.306, 18.317], [7.061, 4.216, 21.801], [7.392, 2.469, 23.616], [2.139, 5.962, 23.616], [5.67, 2.44, 19.879], [9.831, 2.467, 23.556], [1.738, 5.789, 18.345], [4.533, 4.211, 21.615], [3.022, 7.615, 15.202], [1.815, 0.716, 21.806], [7.392, 5.967, 23.615], [10.999, 9.611, 19.949], [7.464, 5.904, 16.519], [4.885, -0.005, 13.531], [2.346, 0.582, 13.874], [3.041, 0.79, 17.876], [3.168, 5.863, 14.196], [3.754, 4.381, 15.815], [11.016, 0.866, 17.898], [6.925, 2.342, 17.426], [6.568, 3.335, 14.101], [2.696, 6.356, 12.145], [5.453, 8.746, 12.88], [10.052, 8.186, 13.59], [7.934, 3.254, 12.761], [5.348, 2.633, 12.622], [2.667, 9.268, 16.312], [7.568, 8.599, 16.313], [1.247, 7.854, 14.311], [3.618, 0.869, 15.615], [7.194, 8.472, 13.402], [5.784, 1.241, 10.223], [3.146, 6.031, 19.726], [6.166, 5.166, 14.392], [6.818, 5.97, 18.247], [10.031, 8.932, 17.446]]}, "run_times": ["melt and quench of 2 cells with the learned potential PET-MAD, 64 runs (168 atoms): 2,501 to 6,194 s each on 4 vCPUs (AMD EPYC, Intel Xeon).", "r²SCAN relaxation in VASP, 128 runs (168 atoms): 1,434 to 18,487 s each on 16 vCPUs (AMD EPYC, Intel Xeon).", "HSE06 single point in VASP, 4 runs (168 atoms): 1,682 to 2,807 s each on 16 vCPUs (AMD EPYC, Intel Xeon)."]}